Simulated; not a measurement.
{"formula": "Cu2CdSiTeS3", "space_group": "Cm", "property": "orbital make-up of the electronic states", "method": {"name": "r²SCAN, with Löwdin's projections of the states", "program": "our DFT code", "known_error": "In our tests on 61 crystals, our DFT code and VASP agreed within 0.05 eV on a centre and 1 point on a share nine times in ten, but another choice of orbitals often changes a share by 10 to 60% of itself, and typically moves a centre by 0.1 eV, or by 0.3 for an early metal's d and 0.7 for a metal's p."}, "notes": ["Our DFT code projects the states on free atoms' orbitals, made orthogonal by Löwdin's method, and our own script averages over energy, so counts and shares are approximate.", "A shell's centre is the mean energy of the middle 80% of its filled states, over all its element's atoms, and its marks are the means around their 10% and 90% points. Its count includes its share of the bonds, so a formally empty shell has one too.", "In our tests against measurement (in arXiv:1505.05245 and arXiv:2007.11150), r²SCAN put the d states of Zn and Cd 1.6 to 3.2 eV too high.", "Energies are from the valence-band top, and states are counted down to −12 eV, or −17 for Cd 4d, Si 3p, Te 5s, Te 5p and S 3p. A shell may have gaps between its marks, so its centre is a mean and needn't be a level. Weight in a distant band can pull a mark far out, and the centre too.", "The shares of the highest filled and the lowest empty state are means over any states that are degenerate with them. Those within 0.3 eV can differ, since a flatter band nearby can outweigh that state.", "These states are calculated without spin–orbit coupling, which would split Te 5p.", "The remaining notes are on the crystal's structure and ground state.", "r²SCAN puts Cu's and Ag's filled d levels too high, so such a compound's gap is typically 0.6 to 1.1 eV too narrow, and can close."], "caution": "Some of these results are doubtful; see the notes after them.", "structure": {"cell": {"a": 7.997, "b": 7.938, "c": 6.551, "beta": 125.76}, "sites": [["Cu", "4b", 0, 0.2243, 0], ["Cd", "2a", 0.4897, 0, 0.4568], ["Si", "2a", 0.9613, 0, 0.4619], ["Te", "2a", 0.3454, 0, 0.7517], ["S", "2a", 0.8821, 0, 0.7249], ["S", "4b", 0.3495, 0.2834, 0.2149]], "relaxed_in": "r²SCAN", "starting_structure": "a calculated one from the Open Quantum Materials Database"}, "values": {"filled_shells": {"Cu 3d": {"electrons_per_atom": 9.8, "centre_eV": -1.85, "lower_mark_eV": -3.7, "upper_mark_eV": -0.8}, "Cd 4d": {"electrons_per_atom": 10.0, "centre_eV": -9.1, "lower_mark_eV": -9.3, "upper_mark_eV": -8.7}, "Si 3p": {"electrons_per_atom": 2.3, "centre_eV": null, "lower_mark_eV": null, "upper_mark_eV": -2.4}, "Te 5s": {"electrons_per_atom": 1.8, "centre_eV": -11.58, "lower_mark_eV": -12.0, "upper_mark_eV": -6.2}, "Te 5p": {"electrons_per_atom": 4.7, "centre_eV": -3.01, "lower_mark_eV": -5.9, "upper_mark_eV": -0.5}, "S 3p": {"electrons_per_atom": 4.9, "centre_eV": -4.24, "lower_mark_eV": -6.8, "upper_mark_eV": -1.2}}, "shares_within_0.3_eV_of_the_valence_band_top_percent": {"Cu 3d": 44, "Te 5p": 28, "S 3p": 23, "Si 3p": 1, "the rest": 4}, "shares_within_0.3_eV_of_the_conduction_band_bottom_percent": {"S 3p": 10, "Si 3p": 6, "Te 5p": 5, "Cu 3d": 5, "Te 5s": 3, "the rest": 71}, "shares_of_the_highest_filled_state_percent": {"Cu 3d": 39, "Te 5p": 37, "S 3p": 21, "the rest": 3}, "shares_of_the_lowest_empty_state_percent": {"S 3p": 6, "Cu 3d": 5, "Te 5p": 4, "Si 3p": 4, "Te 5s": 4, "the rest": 77}}, "ground_state": {"method": "r²SCAN", "program": "our DFT code", "energy_above_hull_meV_per_atom": 58, "magnetic_order": "none"}, "notes_on_the_results": {"notes": ["Part of Si 3p lies far down, among the s bands, which pull its lower mark down to −14.1 eV, and can pull its centre too, which comes out at −7.24 eV, so neither is given as a value.", "The rest of the states lies in shells that aren't named, such as most elements' outer s, or in no orbital, as between the atoms. At the conduction-band bottom it is so large that the named shells are a poor description. Most metals' empty p shells aren't projected on, so their neighbours' counts and shares take in part of that weight."]}, "run_times": {"this_property": ["Our DFT code, r²SCAN single point with density of states (8 atoms, 5×5×5 k-mesh, 11×11×11 k-mesh for the density of states): 29 s on 16 vCPUs (AMD EPYC)."]}}